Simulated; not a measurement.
{"formula": "Fe3ZnSb8", "space_group": "P2/m", "property": "relaxed structure and formation energy", "method": {"name": "r²SCAN", "program": "dft", "known_error": "On magnetic metals in our tests, it missed measured formation enthalpies by 0.08 eV per atom and volumes by 2% on average. Its competing phases and elements may have used any of our builds. Put on one zero, their energies agreed within 0.13 meV per atom in nine of ten, but about one magnetic run in fifty ended in another state."}, "notes": ["A learned potential took the relaxation's first steps, and DFT finished it. No distortion of lower symmetry was looked for, except any that an order of spins or orbitals brings, so the crystal may be unstable against one.", "The values with spin–orbit coupling rest on a further run, with no atom moved and the spins started along c. All the others leave it out.", "The hull is built from a list of measured and predicted phases of these elements, in the same method. Most of those were relaxed by a learned potential and then loosely by DFT, which in a few left the potential's cell as it was.", "In our tests the cohesive energies of 22 transition metals missed by 0.4 eV per atom on average, and a compound carries its elements' errors in proportion.", "The states at the Fermi level are averaged over about 0.1 eV.", "A label such as Fe1 counts that element's sites, in the structure's order.", "Our list of phases has no other structure of this formula, so none was compared.", "r²SCAN puts the magnetic metals Cr, Fe and Co too low in energy beside many of their compounds, so one that has been made can seem unstable, most of all where that element is among its competing phases. In our tests, the formation energies of CoSb, Co₂P, Zr₂Co, HfCo₂, FeGe, FeSi and Cr₃Si lay about 0.1 to 0.2 eV per atom above measured ones, but those of Pt's alloys with Cr or Fe (CrPt₃, FePt, FePt₃ and Fe₃Pt) lay about as far below.", "r²SCAN can give a metal moments that are too large, or that the real one lacks, and can choose the wrong order."], "structure": {"cell": {"a": 5.786, "b": 3.441, "c": 13.227, "beta": 90.33}, "sites": [["Fe", "1a", 0, 0, 0], ["Fe", "2n", 0.4904, 0.5, 0.7547], ["Zn", "1c", 0, 0, 0.5], ["Sb", "2m", 0.1946, 0, 0.6918], ["Sb", "2m", 0.2079, 0, 0.1776], ["Sb", "2n", 0.3018, 0.5, 0.9302], ["Sb", "2n", 0.3335, 0.5, 0.4208]], "relaxed_in": "r²SCAN", "before_relaxation": {"source": "a calculated one, made by putting other elements into a structure from the Materials Project or the Crystallography Open Database and relaxing it with the learned potential PET-OMat", "space_group": "P2/m", "cell": {"a": 5.846, "b": 3.346, "c": 13.284, "beta": 90.92}, "sites": [["Fe", "1a", 0, 0, 0], ["Fe", "2n", 0.4906, 0.5, 0.7576], ["Zn", "1c", 0, 0, 0.5], ["Sb", "2m", 0.1901, 0, 0.6951], ["Sb", "2m", 0.2087, 0, 0.1708], ["Sb", "2n", 0.2965, 0.5, 0.9314], ["Sb", "2n", 0.3394, 0.5, 0.417]]}}, "values": {"formation_energy_eV_per_atom": 0.089, "energy_above_hull_meV_per_atom": 114, "cohesive_energy_eV_per_atom": 2.9, "band_gap_eV": 0.0, "states_at_fermi_level_per_eV_per_atom": 0.33, "unenhanced_sommerfeld_coefficient_mJ_per_K2_per_mol_of_atoms": 0.78, "density_g_per_cm3": 7.61, "volume_Å3_per_atom": 21.95, "magnetic_order": "ferrimagnetic", "kind_of_order_is_decided_in_this_method": true, "net_moment_μB_per_formula_unit": 0.71, "formation_energy_with_spin_orbit_eV_per_atom": 0.086, "band_gap_with_spin_orbit_eV": 0.0, "dimensions_of_bonding": 3, "is_polar": false, "nearest_neighbours_Å": {"Fe–Sb": 2.54, "Zn–Sb": 2.77}, "neighbours": {"Fe1": "6 Sb (4 at 2.62 and 2 at 2.63 Å) [octahedron, angles 82 to 98°]", "Fe2": "6 Sb at 2.54 to 2.61 Å [octahedron, angles 83 to 96°]", "Zn": "6 Sb (2 at 2.77 and 4 at 2.79 Å) [octahedron, angles 76 to 104°]", "Sb1": "2 Fe at 2.56 Å, 1 Zn at 2.77 Å and 1 Sb at 2.91 Å", "Sb2 and Sb3": "3 Fe at 2.57 to 2.63 Å and 1 Sb at 2.91 to 2.94 Å", "Sb4": "1 Fe at 2.54 Å, 2 Zn at 2.79 Å and 1 Sb at 2.84 Å"}, "shortest_distances_of_other_pairs_Å": {"Fe–Fe": 3.44, "Zn–Zn": 3.44}, "lowest_mixture_of_other_formulas": [{"formula": "Sb", "share_of_atoms": 0.5}, {"formula": "ZnSb2", "space_group": "P2_1/c", "share_of_atoms": 0.25, "formation_energy_eV_per_atom": -0.097, "structure_is_by_analogy": true}, {"formula": "Fe", "share_of_atoms": 0.25}], "energy_above_that_mixture_meV_per_atom": 114}, "notes_on_the_results": {"notes": ["The formation energy is relative to ferromagnetic bcc Fe, hcp Zn and rhombohedral Sb."]}, "run_times": {"relaxation_and_ground_state": ["The learned potential PET-OMat, first guess at the structure, which DFT may not use (12 atoms): 12 s on 4 vCPUs (AMD EPYC).", "r²SCAN single point, 2 runs (12 atoms): 22 s (160 k-points, light settings) and 23 s (32 k-points, spin-polarised) on 4 vCPUs (AMD EPYC).", "r²SCAN single point, 29 runs (spin-polarised): from 11 s (12 atoms, 160 k-points, light settings) to 54 s (24 atoms, 168 k-points) on 16 vCPUs (AMD EPYC), summing to 13 min.", "r²SCAN relaxation, 5 runs (spin-polarised): from 34 s (12 atoms, 160 k-points, 6 steps) to 67 s (12 atoms, 336 k-points, 6 steps) on 16 vCPUs (AMD EPYC), summing to 3.9 min.", "r²SCAN relaxation (12 atoms, 160 k-points, spin-polarised, 6 steps): 16 min on 16 vCPUs (AMD EPYC).", "r²SCAN single point (12 atoms, 336 k-points, spin-polarised): 3.6 min on 16 vCPUs (AMD EPYC).", "r²SCAN single point with band energies, 2 runs (12 atoms, 336 k-points, bands at 255 k-points, spin-polarised): 56 to 57 s each on 16 vCPUs (AMD EPYC).", "r²SCAN single point with band energies, 2 runs (12 atoms, 336 k-points, bands at 255 k-points, spin-polarised): 2.5 to 5.9 min each on 16 vCPUs (AMD EPYC).", "r²SCAN single point with density of states (12 atoms, 70 k-points, 560-point k-mesh for the density of states, spin-polarised): 31 s on 16 vCPUs (AMD EPYC).", "r²SCAN+SOC single point with density of states (12 atoms, 70 k-points, 560-point k-mesh for the density of states): 98 s on 16 vCPUs (AMD EPYC).", "Together these used 13 vCPU-hours."]}}